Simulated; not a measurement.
{"formula": "ZrSeS", "space_group": "Pmn2_1", "property": "spin–orbit splittings at the band edges", "method": {"name": "r²SCAN with spin–orbit coupling", "program": "dft", "known_error": "In our tests on 11 semiconductors with no atom heavier than tellurium, r²SCAN's split-off energies were typically 5% under the measured ones (in Carrier and Wei, arXiv:cond-mat/0403409), while its gaps are usually too narrow, and its spin splittings have had only one test against measurement (Sakano et al., arXiv:1205.3005)."}, "notes": ["The bands, and so the gap, were made self-consistent with spin–orbit coupling, with no atom moved.", "Coordinates of k are in the reciprocal axes of the conventional cell."], "caution": "The crystal's structure or ground state is in some doubt; see the notes after the results.", "structure": {"cell": {"a": 3.731, "b": 6.462, "c": 12.319}, "sites": [["Zr", "2a", 0, 0.0925, -0.0004], ["Zr", "2a", 0, 0.4077, 0.5], ["Se", "2a", 0, 0.0733, 0.3699], ["Se", "2a", 0, 0.7414, 0.6301], ["S", "2a", 0, 0.4247, 0.8857], ["S", "2a", 0, 0.7596, 0.114]], "relaxed_in": "r²SCAN+rVV10", "starting_structure": "a calculated one from the Open Quantum Materials Database"}, "values": {"r²SCAN_gap_without_the_coupling_eV": 0.84, "r²SCAN_gap_with_the_coupling_eV": 0.75, "valence_top_at": "Γ", "conduction_bottom_at": "zone-boundary point k = (0.5, 0.5, 0)", "valence_spin_splitting_meV": 0, "valence_spin_splitting_coefficient_α_eV_Å": 0.13, "conduction_spin_splitting_meV": 0}, "measured": ["Measured on ZrSSe (alloy, P-3m1): band gap 1.32 eV (optical absorption).", "Measured on ZrSSe (P-3m1): band gap 1.46 eV (single crystal, n-type, approximate)."], "ground_state": {"method": "r²SCAN+rVV10", "program": "dft", "energy_above_hull_meV_per_atom": 10, "magnetic_order": "none"}, "notes_on_the_results": {"notes": ["Without the coupling, neither edge is a threefold level that lies clear of the other bands, so no split-off energy is given.", "Spins at the valence edge: the band's two branches lie within 1 meV of each other. Near Γ they part by 2αk, with a linear coefficient α of 0.13 eV Å along [1 0 0] and next to nothing across it. The spins keep mostly to one axis, along [0 1 0]. Their component along it makes up 99% of their squared length, with each direction of k weighted by its splitting squared. Rashba's pattern makes up 60% of the spins' squared length, with the same weights.", "Spins at the conduction edge: the band's two branches lie within 1 meV of each other. At the zone-boundary point k = (0.5, 0.5, 0) the level is fourfold, or nearly, so no one linear coefficient describes it. In the directions that were tried, a step of 0.004 Å⁻¹ parts the two levels nearest the gap as an α of up to 0.13 eV Å would, which doesn't count.", "The remaining notes are on the crystal's structure and ground state.", "The crystal's relaxation moved far from the starting structure.", "Another structure of this formula, one from the Materials Project in space group P3m1, lies 9 meV per atom below the crystal.", "At its size, the gap in r²SCAN+rVV10 is typically 20 to 40% too narrow, by our tests, and can be under half the real one."]}, "run_times": {"this_property": ["r²SCAN single point, 2 runs (12 atoms): 11 s (30 k-points) and 23 s (150 k-points) on 4 vCPUs (AMD EPYC).", "r²SCAN single point with band energies (12 atoms, 80 k-points, bands at 98 k-points): 15 s on 16 vCPUs (AMD EPYC).", "r²SCAN single point with band energies (12 atoms, 80 k-points, bands at 9 k-points): 19 s on 4 vCPUs (AMD EPYC).", "r²SCAN+SOC single point with band energies (12 atoms, 60 k-points, with a search for the band edges over many further k-points): 61 s on 16 vCPUs (AMD EPYC).", "Together these used 24 vCPU-minutes."]}}